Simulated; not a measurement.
{"formula": "Ca3MnI8", "space_group": "R-3m", "property": "orbital make-up of the electronic states", "method": {"name": "r²SCAN+U+rVV10 (U = 1.7 eV on Mn), with Löwdin's projections of the states", "program": "our DFT code", "known_error": "In our tests on eleven compounds of Cr to Ni, VASP's U, which acts on other orbitals than our DFT code's, gave the d states 1 to 9 points more of the valence edge, in one made the lowest empty state another band's, and moved the d states' centre up by up to 0.4 eV and the anion's p down by up to 0.6 in the five where those were compared, while another choice of orbitals often changes a share by 10 to 60% of itself."}, "notes": ["Our DFT code projects the states on free atoms' orbitals, made orthogonal by Löwdin's method, and our own script averages over energy, so counts and shares are approximate.", "A shell's centre is the mean energy of the middle 80% of its filled states, over all its element's atoms, and its marks are the means around their 10% and 90% points. Its count includes its share of the bonds, so a formally empty shell has one too.", "Energies are from the valence-band top, and states are counted down to −12 eV, or −17 for I 5p. A shell may have gaps between its marks, so its centre is a mean and needn't be a level. Weight in a distant band can pull a mark far out, and the centre too.", "The U lowers the filled states of the shell that it acts on and raises the empty ones, so these figures depend on its size.", "The shares of the highest filled and the lowest empty state are means over any states that are degenerate with them. Those within 0.3 eV can differ, since a flatter band nearby can outweigh that state.", "The rest of the states lies in shells that aren't named, such as most elements' outer s, or in no orbital, as between the atoms. At the lowest empty state it is so large that the named shells are a poor description. Most metals' empty p shells aren't projected on, so their neighbours' counts and shares take in part of that weight.", "The empty d shell of Ca is projected on for the shares, and not for the counts.", "The d shell of Ca is wide enough to take in part of the neighbours' states, so its weight in the filled states can be too high.", "These states are calculated without spin–orbit coupling, which would split I 5p.", "The remaining notes are on the crystal's structure and ground state.", "In our tests on five chlorides and bromides, the gap in r²SCAN with a U was up to 1.5 eV too narrow.", "With spin–orbit coupling a gap in r²SCAN+U+rVV10 is usually too narrow, so it needn't be nearer the real one than the gap without.", "r²SCAN+U+rVV10 can choose the wrong magnetic order, or give one to a crystal that really has none."], "caution": "The crystal's structure or ground state is in some doubt; see the notes after the results.", "structure": {"cell": {"a": 8.782, "c": 20.956}, "sites": [["Ca", "9d", 0.5, 0, 0.5], ["Mn", "3b", 0, 0, 0.5], ["I", "6c", 0, 0, 0.252], ["I", "18h", 0.1581, 0.8419, 0.5824]], "relaxed_in": "r²SCAN+U+rVV10 (U = 1.7 eV on Mn)", "starting_structure": "a calculated one from the Alexandria database"}, "values": {"filled_shells": {"Mn 3d": {"electrons_per_atom": 5.3, "centre_eV": -3.73, "lower_mark_eV": -4.0, "upper_mark_eV": -1.8}, "I 5p": {"electrons_per_atom": 5.6, "centre_eV": -1.49, "lower_mark_eV": -2.7, "upper_mark_eV": -0.6}}, "shares_within_0.3_eV_of_the_valence_band_top_percent": {"I 5p": 89, "Mn 3d": 9, "Ca 3d": 1, "the rest": 1}, "shares_within_0.3_eV_of_the_conduction_band_bottom_percent": {"Mn 3d": 38, "Ca 3d": 28, "I 5p": 5, "the rest": 28}, "shares_of_the_highest_filled_state_percent": {"I 5p": 88, "Mn 3d": 11, "Ca 3d": 1, "the rest": 1}, "shares_of_the_lowest_empty_state_percent": {"Ca 3d": 35, "Mn 3d": 10, "I 5p": 6, "the rest": 49}}, "ground_state": {"method": "r²SCAN+U+rVV10", "program": "our DFT code", "energy_above_hull_meV_per_atom": 12, "magnetic_order": "antiferromagnetic"}, "notes_on_the_results": {"notes": ["The remaining notes are on the crystal's structure and ground state.", "The crystal's relaxation began in space group C2/m with 12 atoms in the primitive cell, and ended within 0.03 Å of the higher symmetry of space group R-3m.", "The spins lie 8.6 Å or more apart and hardly couple, so they would be paramagnetic at all but the lowest temperatures.", "The ground state's band edges weren't searched for again with spin–orbit coupling, so its gap with that may be too wide."]}, "run_times": {"this_property": ["Our DFT code, r²SCAN+U+rVV10 single point with density of states, 2 runs (24 atoms, 3×3×3 k-mesh, 245-point k-mesh for the density of states, spin-polarised): 3.8 to 4.4 min each on 16 vCPUs (Intel Xeon).", "Of these, the runs added for the analysis of the shells (methods run: r²SCAN+U+rVV10) used 60 vCPU-minutes.", "Of these, the runs added for the analysis of the band edges (methods run: r²SCAN+U+rVV10) used 71 vCPU-minutes.", "A calculation may also rest on runs that weren't added for it."]}}